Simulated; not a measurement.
{"formula": "Sr2ScMoO6", "space_group": "P2_1/c", "property": "a calculation that gave no result", "of": {"calculation": "magnetocrystalline anisotropy", "settings": {"functional": "r2SCAN", "self-consistent": false}}, "method": {"name": "magnetocrystalline anisotropy, for the crystal as relaxed in r²SCAN+U (U = 2.7 eV on Mo)", "program": "dft"}, "notes": ["The remaining notes are on the crystal's structure and ground state.", "The gap in r²SCAN+U may be too narrow, but a U on Mo or W can also open a gap in a crystal that is really a metal.", "r²SCAN+U can choose the wrong magnetic order, or give one to a crystal that really has none.", "A U can give moments to a compound with one d electron that really has none, as it does the metal SrVO₃, and VO₂, whose ions really pair."], "structure": {"cell": {"a": 5.652, "b": 5.655, "c": 9.889, "beta": 125.17}, "sites": [["Sr", "4e", 0.2508, 0.0213, 0.7517], ["Sc", "2a", 0, 0, 0], ["Mo", "2d", 0.5, 0, 0.5], ["O", "4e", 0.2085, 0.2055, 0.4759], ["O", "4e", 0.2591, 0.7212, 0.4725], ["O", "4e", 0.3063, 0.008, 0.255]], "relaxed_in": "r²SCAN+U (U = 2.7 eV on Mo)", "starting_structure": "a calculated one from the Alexandria database"}, "ground_state": {"method": "r²SCAN+U", "program": "dft", "energy_above_hull_meV_per_atom": 0, "magnetic_order": "ferromagnetic"}, "notes_on_the_results": {"notes": ["The anisotropy is not settled, since r²SCAN loses the gap that the crystal has in its ground state; and since the spins' response to spin–orbit coupling could not be solved in second variation. The finest k-mesh has 168 points, with a smearing of 0.1 eV."]}, "run_times": {"this_calculation": ["r²SCAN single point with force-theorem magnetic anisotropy, stopped by an error (20 atoms, 60 k-points, spin-polarised): 43 s on 16 vCPUs (AMD EPYC).", "r²SCAN single point, 2 runs (20 atoms, spin-polarised): 19 s (60 k-points) and 41 s (168 k-points) on 16 vCPUs (AMD EPYC).", "pymatgen, Ewald sums of magnetic dipoles: 1 s on 4 vCPUs (Intel Xeon).", "Together these used 28 vCPU-minutes."]}}